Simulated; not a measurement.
{"formula": "LiIrF5", "space_group": "C2/c", "property": "refractive index and optical absorption", "method": {"name": "r²SCAN by independent particles, moved to HSE06's gap, without excitons, local fields, phonons or spin–orbit coupling", "program": "dft", "known_error": "We have no test on magnets, and in our tests on 54 other crystals with direct gaps over 1.2 eV, it missed the refractive index measured below the gap by 3% on average."}, "notes": ["Spin–orbit coupling, which is left out, may change the gap and this spectrum.", "The onsets share the error of HSE06's gap. In our one test on a magnet of a 4d or 5d metal HSE06's gap was about 2 eV wider than the measured one, and in 44 magnetic insulators of 3d metals it missed by 0.7 eV on average.", "The remaining notes are on the crystal's structure and ground state.", "The magnetic orders were compared without spin–orbit coupling, which is strong on Ir, and can change which is lowest.", "r²SCAN can choose the wrong magnetic order, or give one to a crystal that really has none."], "caution": "Some of these results are doubtful; see the notes after them.", "structure": {"cell": {"a": 8.262, "b": 6.572, "c": 7.43, "beta": 116.47}, "sites": [["Li", "4e", 0, 0.4688, 0.25], ["Ir", "4a", 0, 0, 0], ["F", "4e", 0, 0.8871, 0.25], ["F", "8f", 0.0354, 0.2809, 0.4574], ["F", "8f", 0.2449, 0.4556, 0.8582]], "relaxed_in": "r²SCAN", "starting_structure": "a calculated one from the Alexandria database"}, "values": {"refractive_index_at_long_wavelengths": 1.67, "electronic_permittivity": 2.8, "refractive_index_at_589_nm": 1.75, "refractive_index_at_589_nm_by_polarisation": {"at 3° from a": 1.74, "along b": 1.74, "nearly perpendicular to the ab plane": 1.77}, "birefringence_at_long_wavelengths": 0.021, "birefringence_at_589_nm": 0.033, "abbe_number": null, "onset_of_direct_absorption_at_1_per_μm_eV": 2.33, "onset_above_band_gap_eV": 0.02, "onset_of_direct_absorption_at_10_per_μm_eV": 4.05, "direct_absorption_at_589_nm_per_μm": 0, "efficiency_of_an_ideal_solar_cell_0.5_μm_thick_by_direct_absorption_percent": 12.0}, "ground_state": {"method": "r²SCAN", "program": "dft", "energy_above_hull_meV_per_atom": 18, "magnetic_order": "antiferromagnetic"}, "notes_on_the_results": {"notes": ["Every transition is moved up by 1.61 eV, which makes the least direct gap 2.31 eV, as in HSE06. That is also its band gap.", "The transition across r²SCAN's least direct gap is forbidden or nearly so: its Kane energy 2|p|²/m is under 0.01 eV. No transition at that point up to 3.0 eV higher has a mean Kane energy of 1 eV.", "The polarisations' onsets lie close together: their spread, from where one reaches 1 per μm to where all do, is 0.07 eV.", "Up to 9 eV, the mean ε₂, smoothed by 0.1 eV, has 5 peaks, of which the lowest in energy and the most prominent are 0.42 at 2.5 eV, 1.2 at 4.3 eV, 3.5 at 5.8 eV and 0.65 at 7.2 eV.", "The mean index doesn't rise from 656 nm to 486, where it is 1.72 and 1.67, so it has no Abbe number.", "Sunlight (AM1.5G) offers 8.8 mA/cm² above the band gap of 2.31 eV, of which a film 500 nm thick on a mirror, with no reflection at its front, absorbs 6.5. With only the radiative loss of a perfect absorber with that gap, a film's efficiency would be 12.0%. That is as uncertain as the absorption near the edge.", "The shift exceeds the gap that it corrects, so the strength of the absorption near the edge is uncertain. Where that absorption is strong, the index is uncertain too, even at long wavelengths. In a magnet one shift for all transitions is crude, and those within an ion's own shell, which colour many such crystals, are missing. If p, d or f levels of Ir form a band edge, spin–orbit coupling mixes them, which can brighten a weak or forbidden transition, though not one that parity forbids.", "The remaining notes are on the crystal's structure and ground state.", "Without a U, the gap in r²SCAN of a compound with moments on an open d shell can be several times too narrow."]}, "run_times": {"this_property": ["HSE06 single point with band energies (28 atoms, 24 k-points, bands at 7 k-points, spin-polarised): 2.0 min on 16 vCPUs (Intel Xeon).", "r²SCAN single point with independent-particle optics (28 atoms, 120 k-points, 60-point k-mesh for the optics, 210 bands, k·p interpolation between the k-points, spin-polarised): 2.4 min on 16 vCPUs (Intel Xeon).", "r²SCAN single point with independent-particle optics (28 atoms, 120 k-points, 1 k-point for the optics, 56 empty bands, spin-polarised): 51 s on 16 vCPUs (Intel Xeon).", "Together these used 85 vCPU-minutes."]}}